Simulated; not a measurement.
{"formula": "Lu2SiO5", "space_group": "C2/c", "property": "thermal expansion", "method": {"name": "the quasi-harmonic approximation to first order (Grüneisen's relation), by finite displacements in r²SCAN", "program": "The DFT code for the forces and stresses, with our own scripts for the phonons and their sums", "known_error": "In our test of r²SCAN on 31 insulators without moments, mostly simple and all bonded in three dimensions, the mean coefficient near 300 K was typically 9% from the measured one, and nine in ten were within 20%, while the seven whose axes were compared, all uniaxial, were typically 1 × 10⁻⁶/K off along an axis and 4 at worst, which a crystal that expands more may exceed."}, "notes": ["The phonons are frozen waves at 2 special wavevectors, in supercells of up to 64 atoms, with the crystal pulled and pushed by up to 0.8%.", "The modes and the stiffness are kept as at 0 K, so above 300 K a real crystal's coefficient usually rises further than these do.", "The full quasi-harmonic approximation, which lets the crystal soften as it swells and here, as a simplification, takes each frequency as a straight line in the strain, tends to overshoot in insulators.", "The listed modes are at the volume of 0 K, and their Grüneisen parameters are for pressure from all sides. A single mode's is less sure than a group's, above all at a low frequency.", "Left out are defects, melting and other changes of phase, and any anharmonicity beyond the modes' shift with strain.", "A mean coefficient is over the directions, and at one temperature unless a range is named. The bulk moduli are Reuss's bound. Those at 0 and 300 K are the static lattice's at those temperatures' volumes, so they have only the softening that comes from swelling. The modes are grouped by frequency, and their Grüneisen parameters are weighted by heat capacity. Those, the thermal pressures and any compliances are at the volume of 0 K with zero-point motion, and the mean coefficient is the thermal pressure over three times the modulus there.", "Wavevectors q are in the reciprocal axes of the conventional cell.", "The remaining notes are on the crystal's structure and ground state.", "The gap in r²SCAN is typically 20 to 30% too narrow, by our tests."], "structure": {"cell": {"a": 14.256, "b": 6.641, "c": 10.225, "beta": 122.16}, "sites": [["Lu", "8f", 0.0371, 0.2438, 0.4675], ["Lu", "8f", 0.1408, 0.1225, 0.8371], ["Si", "8f", 0.1823, 0.4076, 0.3067], ["O", "8f", 0.0177, 0.0969, 0.8976], ["O", "8f", 0.0889, 0.4918, 0.1367], ["O", "8f", 0.1203, 0.2108, 0.325], ["O", "8f", 0.2018, 0.1502, 0.6769], ["O", "8f", 0.202, 0.4281, 0.9367]], "relaxed_in": "r²SCAN", "starting_structure": "a measured one from the Crystallography Open Database"}, "values": {"mean_linear_expansion_at_300_K_1e-6_per_K": 5.8, "expansion_by_axis_at_300_K_1e-6_per_K": {"a": -0.4, "b": 5.0, "c": 10.2}, "principal_expansions_at_300_K_1e-6_per_K": [-0.5, 5.0, 12.9], "mean_linear_expansion_by_temperature_1e-6_per_K": {"100 K": 2.6, "200 K": 4.7, "300 K": 5.8, "400 K": 6.4, "500 K": 6.8, "700 K": 7.2, "1000 K": 7.4, "1300 K": 7.5}, "mean_linear_expansion_from_300_to_1000_K_1e-6_per_K": 7.0, "fully_quasi_harmonic_expansion_at_300_K_1e-6_per_K": 6.0, "mean_gruneisen_parameter_at_300_K": 0.81, "mean_frequency_by_third_of_the_modes_cm-1": {"lowest": 131, "middle": 340, "highest": 742}, "gruneisen_parameter_by_third_of_the_modes": {"lowest": 0.8, "middle": 0.9, "highest": 0.6}, "part_of_mean_expansion_by_third_of_the_modes_1e-6_per_K": {"lowest": 2.6, "middle": 2.5, "highest": 0.7}, "thermal_pressure_at_300_K_MPa_per_K": 1.9, "zero_point_swelling_percent_of_volume": 0.63, "volume_at_300_K_Å3_per_atom": 12.92, "density_at_300_K_g_per_cm3": 7.36, "static_bulk_modulus_GPa": 108, "bulk_modulus_at_0_K_GPa": 109, "bulk_modulus_at_300_K_GPa": 108, "heat_capacity_at_constant_pressure_at_300_K_J_per_K_mol_atoms": 18.1, "specific_heat_at_300_K_J_per_g_K": 0.317, "calculated_wavevectors": [{"at": "q = (0, 0, 1/2)", "percent_of_zone": 50.0, "modes_as_cm-1_and_gruneisen_parameter": [[53, -1.0], [53, -1.0], [58, 0.9], [58, 0.9], [73, -1.8], [73, -1.8], [82, 5.0], [82, 5.0], [90, -1.9], [90, -1.9], [100, 1.2], [100, 1.2], [108, 1.4], [108, 1.4], [127, 0.7], [127, 0.7], [136, 0.1], [136, 0.1], [144, 1.0], [144, 1.0], [159, -0.1], [159, -0.1], [165, 0.3], [165, 0.3], [171, 1.29], [171, 1.29], [175, 0.9], [175, 0.9], [202, 2.71], [202, 2.71], [215, 1.45], [215, 1.45], [220, 0.96], [220, 0.96], [234, 0.75], [234, 0.75], [250, 0.83], [250, 0.83], [265, 1.55], [265, 1.55], [287, 1.51], [287, 1.51], [301, 0.84], [301, 0.84], [320, 1.05], [320, 1.05], [345, 1.07], [345, 1.07], [350, 1.04], [350, 1.04], [364, 1.12], [364, 1.12], [382, 0.76], [382, 0.76], [396, 0.85], [396, 0.85], [411, 0.82], [411, 0.82], [416, 0.58], [416, 0.58], [430, 0.64], [430, 0.64], [471, 0.41], [471, 0.41], [517, 0.39], [517, 0.39], [522, 0.45], [522, 0.45], [534, 0.52], [534, 0.52], [549, 0.45], [549, 0.45], [551, 0.22], [551, 0.22], [570, 0.62], [570, 0.62], [587, 0.75], [587, 0.75], [613, 0.74], [613, 0.74], [877, 0.66], [877, 0.66], [885, 0.61], [885, 0.61], [895, 0.61], [895, 0.61], [903, 0.68], [903, 0.68], [936, 0.58], [936, 0.58], [955, 1.01], [955, 1.01], [972, 0.49], [972, 0.49], [1002, 0.74], [1002, 0.74]]}, {"at": "q = (1/2, 1/2, 0)", "percent_of_zone": 50.0, "modes_as_cm-1_and_gruneisen_parameter": [[55, -1.2], [73, 0.9], [75, -1.5], [76, 1.3], [79, 1.6], [88, 2.0], [92, 1.2], [94, 0.7], [96, 2.2], [104, 1.0], [105, 1.4], [107, 0.8], [113, 0.7], [120, 1.0], [121, 0.0], [123, -0.6], [134, 1.2], [138, -0.3], [142, 0.9], [143, 1.1], [154, 2.6], [159, 1.3], [165, 0.0], [165, -0.1], [178, 1.38], [179, 1.03], [185, 1.15], [187, 1.69], [193, 0.99], [194, 2.46], [206, 1.07], [208, 1.54], [213, 1.22], [228, 0.52], [232, 1.86], [237, 1.25], [237, 0.71], [250, 0.64], [252, 1.12], [260, 0.81], [289, 1.67], [307, 0.96], [308, 1.09], [311, 1.15], [320, 0.89], [320, 1.24], [336, 0.73], [337, 0.8], [348, 0.95], [367, 0.44], [369, 1.4], [377, 0.82], [387, 0.98], [392, 0.95], [394, 0.77], [399, 0.74], [405, 0.66], [408, 1.05], [413, 0.56], [419, 0.47], [424, 0.78], [431, 0.89], [439, 0.52], [447, 0.53], [516, 0.07], [518, 0.17], [521, 0.41], [526, 0.35], [534, 0.5], [536, 0.53], [541, 0.32], [542, 0.41], [550, 0.4], [556, 0.72], [559, 0.63], [573, 0.77], [581, 0.46], [597, 0.8], [615, 0.64], [624, 0.78], [877, 0.63], [881, 0.65], [883, 0.69], [885, 0.62], [889, 0.59], [903, 0.73], [905, 0.5], [913, 0.68], [916, 0.51], [932, 0.64], [951, 0.84], [974, 0.93], [980, 0.75], [986, 0.63], [993, 0.75], [999, 0.56]]}]}, "measured": ["Measured: bulk modulus 135 GPa.", "Measured: density 7.4 g/cm³ (Ce-activated scintillator).", "Measured: density 7.4 g/cm³ (298 K, Ce-activated).", "Measured: volume 12.84 Å³/atom (293 K, diffraction).", "Measured: volume 12.86 Å³/atom (293 K, diffraction)."], "ground_state": {"method": "r²SCAN", "program": "dft", "energy_above_hull_meV_per_atom": 0, "magnetic_order": "none"}, "notes_on_the_results": {"notes": ["As a check, a set that samples the zone more coarsely (one special wavevector, in a supercell of 64 atoms) gives a mean coefficient of 5.6 × 10⁻⁶/K and a mean Grüneisen parameter of 0.78, both at 300 K. In one direction the two sets' coefficients differ by up to 0.7 × 10⁻⁶/K. Both sets were chosen by the learned potentials PET-MAD and PET-OMat, which give 7.5 and 7.7 × 10⁻⁶/K for the mean coefficient at 300 K, on structures that the potentials relaxed and DFT didn't.", "In the coarser set of wavevectors, the Grüneisen parameters of the groups of modes differ by up to 0.08, and their mean frequencies by up to 2%.", "Modes with a negative Grüneisen parameter cancel 10% of what the rest adds to the mean coefficient. In the coarser set that share is 15%.", "In so low a symmetry the expansion's principal directions needn't be the cell's axes. That of the lowest coefficient lies at 5° to a, 90° to b and 63° to c, and that of the highest at 85° to a, 90° to b and 27° to c. At the rate that holds at 300 K, β changes by −0.24° for each 1000 K.", "In DFT the crystal has no imaginary mode at the wavevectors that were calculated for these numbers, near the volume that zero-point motion gives it. It is stable throughout the zone in the learned potentials PET-MAD and PET-OMat, on structures that the potentials relaxed and DFT didn't.", "A separate calculation of its harmonic spectrum, by frozen waves, found no imaginary mode at its own wavevectors.", "The remaining notes are on the crystal's structure and ground state.", "An estimate puts this formula's other structure higher. It rests on a stored DFT result in the DFT code's r²SCAN."]}, "run_times": {"this_property": ["The learned potential PET-MAD, relaxation, and quasi-harmonic phonons in supercells (32-atom unit cell): 6.2 min on 16 vCPUs (Intel Xeon).", "The learned potential PET-OMat, relaxation, and quasi-harmonic phonons in supercells (32-atom unit cell): 4.0 min on 16 vCPUs (Intel Xeon).", "r²SCAN single point, 656 runs: from 8 s (32 atoms, 60 k-points) to 38 s (64 atoms, 12 k-points) on 16 vCPUs, summing to 4.1 h.", "Together these used 68 vCPU-hours."]}}